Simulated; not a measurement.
{"formula": "U2RuC2", "space_group": "I4/mmm", "property": "phonon spectrum", "method": {"name": "harmonic phonons by finite displacements in r²SCAN", "program": "The DFT code for the forces and phonopy 4.13 for the interpolation, with our own scripts for the force constants and sums", "known_error": "In our tests on crystals that r²SCAN makes magnetic metals, the highest optical frequency at Γ, without any longitudinal shift, was typically 4% from the measured one and at worst 19% (12 crystals), but it gave a stable ferromagnet (hcp Co) a large imaginary mode in two programs."}, "notes": ["The force constants are from frozen waves at 15 distinct wavevectors, on a superlattice that is at least 13 Å across.", "The electrons are smeared by 0.15 eV, which weakens any anomaly that comes from the Fermi surface.", "The sums over the modes are given whether or not the crystal survives to each temperature, and leave out anharmonicity, thermal expansion, the electrons' part and the spins' part.", "The k-points can move a metal's low modes far: in our tests a denser mesh raised one by half in one metal, and made a large imaginary one real in another.", "The spectrum is that of this magnetic state, and weak moments that the real metal lacks could hide an instability.", "An instability that the Fermi surface causes between the calculated wavevectors could be missed, as could a weak one to a uniform strain.", "The Debye temperature is that of a Debye spectrum with the same mean frequency, and can lie far from the usual one, which rests on the sound waves.", "The dispersion's lines are in the reciprocal axes of the conventional cell, and run from Γ up to the wave that doubles the primitive cell. A point with * is interpolated, which is least sure for the lowest branches, and can make a real mode imaginary.", "Wavevectors q are in the reciprocal axes of the conventional cell.", "The vibrations are calculated without spin–orbit coupling, which can shift them with such heavy atoms.", "The remaining notes are on the crystal's structure and ground state.", "A partly filled 5f shell has several states in r²SCAN, and a calculation can end in one that is up to 0.1 eV per atom above the lowest, with another gap and another ranking of the magnetic orders. In our tests, r²SCAN's volumes for metals with moments on uranium ran from 4% too small to 7% too large. In our tests against measurement, r²SCAN bound uranium's carbides too weakly, by 0.05 to 0.3 eV per atom, and most where they have least carbon.", "DFT can miss strong correlation in the 5f bands of uranium, so the real states at the Fermi level may be quite different.", "r²SCAN can give a metal moments that are too large, or that the real one lacks, and can choose the wrong order."], "caution": "The crystal's structure or ground state is in some doubt; see the notes after the results.", "values": {"has_imaginary_modes": false, "highest_frequency_cm-1": 581, "optical_frequencies_at_gamma_cm-1": [95, 95, 124, 124, 162, 164, 400, 400, 426, 426, 496, 581], "frequencies_at_zone_boundary_cm-1": {"q = (0, 0, 1)": [26, 26, 85, 85, 109, 131, 131, 134, 186, 403, 403, 429, 429, 531, 554], "q = (1/2, 0, 1/2)": [80, 101, 102, 104, 119, 121, 150, 166, 176, 384, 386, 403, 415, 520, 544], "q = (1/2, 1/2, 0)": [92, 102, 109, 114, 120, 130, 138, 142, 142, 363, 384, 401, 418, 514, 546]}, "dispersion_cm-1": {"(ζ, 0, 0)": {"ζ = 0": [0, 0, 0, 95, 95, 124, 124, 162, 164, 400, 400, 426, 426, 496, 581], "ζ = 1/4": [45, 60, 91, 102, 115, 125, 135, 157, 163, 387, 396, 416, 417, 499, 571], "ζ = 1/2": [84, 94, 103, 103, 121, 126, 148, 162, 178, 383, 385, 405, 416, 519, 546], "ζ = 3/4": [70, 79, 88, 97, 122, 126, 140, 151, 169, 391, 396, 417, 420, 524, 544], "ζ = 1": [26, 26, 85, 85, 109, 131, 131, 134, 186, 403, 403, 429, 429, 531, 554]}, "(ζ, ζ, 0)": {"ζ = 0": [0, 0, 0, 95, 95, 124, 124, 162, 164, 400, 400, 426, 426, 496, 581], "ζ = 1/8*": [28, 30, 75, 103, 115, 120, 122, 160, 163, 391, 400, 419, 422, 497, 576], "ζ = 1/4": [58, 68, 106, 118, 118, 119, 132, 154, 162, 375, 402, 410, 410, 504, 564], "ζ = 3/8*": [82, 95, 104, 117, 123, 126, 133, 148, 152, 366, 394, 400, 412, 511, 553], "ζ = 1/2": [92, 102, 109, 114, 120, 130, 138, 142, 142, 363, 384, 401, 418, 514, 546]}, "(0, 0, ζ)": {"ζ = 0": [0, 0, 0, 95, 95, 124, 124, 162, 164, 400, 400, 426, 426, 496, 581], "ζ = 1/4*": [9, 9, 35, 93, 93, 125, 125, 161, 168, 400, 400, 427, 427, 500, 579], "ζ = 1/2": [17, 17, 67, 90, 90, 128, 128, 154, 177, 402, 402, 427, 427, 510, 571], "ζ = 3/4*": [24, 24, 86, 86, 94, 130, 130, 143, 184, 403, 403, 428, 428, 523, 561], "ζ = 1": [26, 26, 85, 85, 109, 131, 131, 134, 186, 403, 403, 429, 429, 531, 554]}}, "density_of_states": {"bin_width_cm-1": 40, "percent_of_modes": [1, 6, 25, 22, 5, 0, 0, 0, 0, 13, 14, 0, 5, 7, 1]}, "mean_frequency_cm-1": 248, "mean_frequency_by_element_cm-1": {"U": 120, "Ru": 130, "C": 435}, "debye_temperature_of_the_mean_frequency_K": 476, "widest_gap_cm-1": 177, "branch_groups": [{"branches": 9, "range_cm-1": [0, 186], "kinetic_energy_percent": {"U": 66, "Ru": 33}}, {"branches": 4, "range_cm-1": [363, 429], "kinetic_energy_percent": {"C": 98}}, {"branches": 2, "range_cm-1": [496, 581], "kinetic_energy_percent": {"C": 96}}], "zero_point_energy_meV_per_atom": 46.1, "vibrational_free_energy_meV_per_atom": {"50 K": 46, "100 K": 42, "200 K": 26, "298 K": 1, "600 K": -116, "1000 K": -329}, "vibrational_entropy_J_per_K_mol_atoms": {"50 K": 3.1, "100 K": 9.8, "200 K": 20.6, "298 K": 28.7, "600 K": 44.7, "1000 K": 57.1}, "isochoric_heat_capacity_J_per_K_mol_atoms": {"50 K": 6.6, "100 K": 12.6, "200 K": 18.6, "298 K": 21.4, "600 K": 23.9, "1000 K": 24.6}, "isochoric_specific_heat_at_298_K_J_per_g_K": 0.178, "mean_on_site_force_constant_N_per_m": {"U": 236, "Ru": 127, "C": 139}, "rms_displacement_along_one_axis_at_298_K_Å": {"U": 0.063, "Ru": 0.081, "C": 0.083}, "rms_displacement_along_one_axis_at_0_K_Å": {"U": 0.026, "Ru": 0.038, "C": 0.06}, "rms_displacement_by_axis_at_298_K_Å": {"U": {"c": 0.06, "perpendicular to c": 0.065}, "Ru": {"c": 0.065, "perpendicular to c": 0.088}, "C": {"c": 0.074, "perpendicular to c": 0.088}}}, "structure": {"cell": {"a": 3.429, "c": 12.67}, "sites": [["U", "4e", 0, 0, 0.3551], ["Ru", "2a", 0, 0, 0], ["C", "4e", 0, 0, 0.1713]], "relaxed_in": "r²SCAN", "starting_structure": "a calculated one from the Materials Project"}, "ground_state": {"method": "r²SCAN", "program": "dft", "energy_above_hull_meV_per_atom": 0, "magnetic_order": "antiferromagnetic"}, "notes_on_the_results": {"notes": ["The zone's boundary is listed only where a wave doubles the cell. The softest mode there has 95% of its kinetic energy on U, and moves the atoms mostly perpendicular to c.", "The forces are those of its calculated antiferromagnetic order at 0 K.", "The remaining notes are on the crystal's structure and ground state.", "The ground state's moments on uranium are the spins alone, without the orbital moments that spin–orbit coupling brings. The real moments on uranium, and their order, may be quite different, and in many such metals they vanish."]}, "run_times": {"this_property": ["r²SCAN single point (10 atoms, 576 k-points, spin-polarised): 4.4 min on 4 vCPUs (Intel Xeon).", "r²SCAN single point, 56 runs (spin-polarised): from 3.0 min (10 atoms, 576 k-points) to 74 min (40 atoms, 144 k-points) on 16 vCPUs, summing to 25 h.", "phonopy, phonon spectrum and thermal properties from given force constants (5 atoms): 3 s on 4 vCPUs (AMD EPYC).", "phonopy, phonon density of states from given force constants (5 atoms): 1 s on 4 vCPUs (AMD EPYC).", "phonopy, phonon dispersion from given force constants (5 atoms): 2 s on 4 vCPUs (AMD EPYC).", "Together these used 402 vCPU-hours."]}}